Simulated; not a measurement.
{"material": "amorphous SiO₂/largely crystalline HfO₂ with an oxide layer of 50% Gd and 50% Nb", "family": "dipole layers between amorphous silica and largely crystalline hafnia", "design": {"dopant": "Nb", "codopant": "Gd", "share": 50}, "added_cations_1e14_per_cm2": {"Gd": 3.63, "Nb": 3.63}, "method": "Learned potentials made this structure. NEP89 quenched the two films, and PET-MAD relaxed them, and then, with every mass set to 25 u, melted the middle of the stack at 5000 K, held it at 3200 K for 4.5 ps, cooled it to 1400 K in 9 ps and then to 100 K, and relaxed it. r²SCAN in VASP at 420 eV (PAW, Γ point, dipole correction) then relaxed it for up to 12 steps, towards 0.12 eV/Å. Atoms tagged 0 stayed where the potentials put them, and those tagged 2 moved as one body. A threshold shift is the vacuum step of a blank, which is the same stack with a layer of HfO₂, less this stack's. The learned potential is poor for open 4f shells, so it melted Y in place of Gd, and only the DFT relaxation tells the two apart. There Gd is trivalent, with its 4f electrons held in the core, so their levels are left out of the gap. Our DFT code has no PAW file of Eu, Gd or Yb with 4f in the core, so VASP calculated these cells. The undoped ones are our DFT code's.", "check_against_measurements": "This method missed its check: for six elements, differences between mean shifts were 0.32 V off, where 0.25 was allowed and predicting no change gives 0.44. That supports a large change's direction, and not its size. The other quantities are unchecked. Measured with Gd alone, in other stacks: about −0.35 V from a cap of unknown dose, though +0.11 V without the gate's silicon overlayer (Caraveo-Frescas et al., Applied Physics Letters, 2012). No measured shift was compared for Nb.", "limits": "There is no silicon channel, gate metal or fixed charge, and the layer was put at the interface by hand. The potentials have no explicit long-range electrostatics. PET-MAD's energies favour large dipoles more than r²SCAN's do, so it probably exaggerates differences between layers. The slab's free faces can set its gap. The melt's height is fixed by an assumed volume for each oxide, which the added thickness mostly repeats.", "note": "This is one small glass. Its step scatters from glass to glass by 0.6 to 1.2 V, depending on the layer, so only the mean of many is a prediction. A state's shares are of its weight inside VASP's PAW spheres, and another division would give other shares.", "zero_of_the_shifts": "The blank only adds HfO₂ to HfO₂, which should shift nothing, yet its vacuum step lies 0.26 ± 0.05 V from that of the stack with no layer, for an unknown cause. So the zero of these shifts is unsure by about that much, and those from the blank were mostly more negative than the measured ones. This layer's mean shift is negative from the blank and positive from the stack with no layer, so the calculation doesn't show which way it moves a threshold.", "threshold_shift_of_all_cells_V": {"mean": -0.213, "standard_error": 0.074, "cells": 127, "mean_from_the_stack_with_no_layer": 0.05}, "r2SCAN": {"vacuum_step_hafnia_less_silica_eV": -1.317, "slab_gap_eV": 3.252, "highest_filled_state_shares": {"Si": 0.0, "O": 0.93, "Hf": 0.04, "Nb": 0.01, "Gd": 0.02}, "lowest_empty_state_shares": {"Si": 0.0, "O": 0.13, "Hf": 0.05, "Nb": 0.79, "Gd": 0.02}, "threshold_shift_V": -0.516, "largest_force_left_eV_per_angstrom": 0.375, "dopants": {"Gd": {"effective_coordination_number": 5.5, "oxygen_bond_angstrom": 2.325, "share_of_its_oxygens_on_Si": 0.24, "share_of_its_oxygens_on_Hf": 0.62}, "Nb": {"effective_coordination_number": 5.08, "oxygen_bond_angstrom": 1.965, "share_of_its_oxygens_on_Si": 0.3, "share_of_its_oxygens_on_Hf": 0.5}}, "Si_O_Si_bridges": 43, "oxygens_on_one_Si": 10, "O_O_bonds": 0}, "structure_from_the_learned_potentials": {"cell_angstrom": [10.5, 10.5, 30.0], "elements": "Si O O O O Si O Si O O O O O O O O Si O O O O Si Si O Si Si Si Si O O O O O O O O O Si O O O Si Si O O O Si O Si Si Si Si O O Si O O O O O O O Si Si O O Si Si O Si O O Hf O O O Hf O O Hf O Hf Hf Hf O O O Hf Hf Hf O O O O O O O O O O O Hf O Hf Hf O O O Hf Hf O Hf O Hf O O O O O Hf Hf O O O O O Hf O O O O Hf Hf O Hf O O O O O O O Hf Hf Nb Gd O O Gd O O O O Nb O O O O O O Nb Gd O Nb O Gd O O", "tags": "111110011001101000000000011101110111111111001001100110110110101100000001212111111121211212121212122122221121111111212222212221112212211122221222111111111111111111111111", "positions_angstrom": [[1.336, 9.468, 11.598], [6.299, 4.246, 11.858], [7.873, 9.81, 13.088], [1.488, 7.925, 11.167], [4.103, 0.134, 10.561], [8.188, 0.898, 7.021], [1.486, 5.811, 5.372], [3.856, 0.272, 12.159], [0.555, 5.808, 12.416], [5.612, 6.841, 7.368], [10.018, 4.666, 8.631], [8.086, 3.211, 10.102], [9.865, 4.17, 13.896], [2.063, 1.444, 7.992], [8.728, 9.165, 10.586], [3.98, 1.221, 6.043], [5.26, 0.381, 6.614], [0.76, 6.857, 7.687], [5.217, 0.581, 8.214], [10.128, 4.132, 6.125], [8.543, 2.496, 7.347], [6.962, 6.324, 8.167], [1.515, 7.2, 6.281], [6.756, 0.891, 6.209], [4.861, 9.972, 9.323], [1.707, 6.359, 11.391], [9.409, 2.343, 10.561], [6.786, 2.066, 15.391], [9.312, 0.175, 6.047], [6.23, 2.731, 14.013], [8.641, 5.276, 11.598], [3.125, 5.938, 12.065], [3.102, 7.544, 6.495], [10.448, 9.705, 12.405], [5.134, 10.266, 13.008], [2.59, 9.815, 12.547], [6.246, 9.389, 9.929], [2.535, 2.281, 13.747], [1.404, 10.4, 10.266], [10.303, 1.714, 9.359], [6.745, 5.509, 9.588], [6.231, 4.26, 13.478], [1.259, 4.335, 6.085], [4.125, 8.691, 8.63], [1.58, 5.648, 9.958], [7.865, 5.227, 7.302], [2.407, 1.551, 6.362], [6.17, 7.654, 14.035], [9.93, 4.602, 12.355], [0.943, 5.465, 8.508], [9.067, 4.085, 7.38], [7.721, 9.159, 9.324], [3.348, 1.798, 12.413], [0.387, 9.993, 7.911], [8.946, 10.082, 11.91], [0.493, 3.414, 16.242], [1.448, 0.438, 5.666], [8.861, 1.147, 11.506], [4.802, 4.9, 13.971], [7.754, 7.709, 8.6], [10.359, 3.338, 11.424], [8.077, 10.421, 8.366], [7.433, 4.581, 10.743], [3.304, 5.293, 13.547], [0.643, 8.482, 5.728], [5.111, 9.277, 6.29], [0.287, 9.986, 6.288], [4.492, 8.036, 7.173], [2.027, 2.975, 5.628], [0.948, 0.635, 8.912], [1.867, 4.512, 7.588], [2.403, 3.932, 13.708], [8.422, 9.747, 23.09], [1.321, 0.983, 19.02], [4.541, 9.74, 24.576], [2.482, 9.51, 17.244], [10.213, 1.055, 20.467], [3.287, 1.711, 15.016], [6.02, 9.754, 20.854], [2.299, 6.324, 19.293], [3.404, 9.794, 20.997], [4.983, 7.97, 20.561], [0.588, 0.986, 24.187], [7.307, 6.099, 19.07], [7.307, 0.998, 22.806], [5.996, 6.145, 20.645], [8.689, 6.375, 20.723], [5.839, 0.993, 24.2], [7.426, 6.719, 15.456], [3.179, 6.232, 23.096], [3.559, 8.066, 19.205], [1.732, 9.734, 24.614], [1.1, 4.604, 18.875], [4.542, 6.235, 24.577], [3.475, 6.228, 21.0], [1.734, 6.231, 24.614], [0.774, 9.731, 20.66], [6.987, 6.247, 24.628], [1.737, 2.732, 24.613], [0.729, 6.301, 20.683], [4.592, 4.491, 22.612], [0.59, 7.984, 24.191], [4.588, 0.988, 22.615], [0.589, 4.484, 24.19], [2.24, 2.903, 19.08], [9.343, 6.61, 15.933], [4.545, 2.743, 24.569], [3.798, 0.414, 18.876], [7.472, 2.667, 19.282], [10.099, 8.011, 20.394], [0.676, 2.825, 20.617], [4.886, 0.922, 20.492], [8.677, 4.444, 18.94], [10.104, 4.559, 20.395], [9.834, 0.998, 22.603], [3.448, 2.68, 20.781], [9.839, 7.992, 22.607], [4.592, 7.983, 22.618], [9.792, 9.747, 24.561], [5.838, 4.494, 24.202], [8.425, 6.247, 23.095], [1.082, 8.041, 18.852], [7.31, 7.995, 22.81], [6.988, 2.745, 24.622], [6.984, 9.745, 24.619], [8.73, 9.707, 20.964], [4.872, 4.418, 20.571], [6.535, 6.102, 17.091], [2.061, 0.984, 22.799], [9.793, 6.242, 24.568], [8.672, 2.738, 20.932], [8.423, 2.748, 23.091], [3.178, 9.734, 23.097], [10.447, 0.441, 16.144], [7.504, 9.782, 19.38], [3.617, 4.677, 19.037], [9.836, 4.495, 22.606], [2.065, 7.982, 22.806], [7.309, 4.5, 22.811], [2.061, 4.483, 22.8], [3.447, 2.677, 17.508], [9.795, 2.743, 24.563], [5.84, 7.991, 24.204], [3.177, 2.735, 23.092], [2.272, 9.707, 19.299], [9.84, 8.82, 16.567], [8.841, 1.012, 18.989], [3.059, 6.448, 17.219], [4.081, 0.643, 16.626], [4.34, 8.949, 15.474], [8.39, 2.007, 15.246], [2.7, 6.287, 14.652], [6.339, 0.924, 18.923], [6.382, 9.438, 14.245], [6.465, 8.034, 19.076], [0.97, 1.786, 13.778], [7.313, 5.138, 14.26], [6.297, 2.862, 16.705], [6.162, 4.338, 18.916], [7.746, 8.808, 15.679], [10.294, 2.037, 15.268], [4.769, 4.408, 17.109], [1.074, 7.946, 15.547], [2.86, 7.966, 16.103], [8.988, 8.432, 18.659], [0.559, 5.459, 15.192], [6.143, 0.555, 15.523], [6.016, 2.673, 20.746]]}, "structure_after_r2SCAN": {"cell_angstrom": [10.5, 10.5, 30.0], "elements": "Si O O O O Si O Si O O O O O O O O Si O O O O Si Si O Si Si Si Si O O O O O O O O O Si O O O Si Si O O O Si O Si Si Si Si O O Si O O O O O O O Si Si O O Si Si O Si O O Hf O O O Hf O O Hf O Hf Hf Hf O O O Hf Hf Hf O O O O O O O O O O O Hf O Hf Hf O O O Hf Hf O Hf O Hf O O O O O Hf Hf O O O O O Hf O O O O Hf Hf O Hf O O O O O O O Hf Hf Nb Gd O O Gd O O O O Nb O O O O O O Nb Gd O Nb O Gd O O", "tags": "111110011001101000000000011101110111111111001001100110110110101100000001212111111121211212121212122122221121111111212222212221112212211122221222111111111111111111111111", "positions_angstrom": [[1.344, 9.519, 11.617], [6.3, 4.286, 11.797], [7.851, 9.927, 13.069], [1.576, 7.996, 11.146], [4.05, 0.149, 10.502], [8.188, 0.898, 7.021], [1.486, 5.811, 5.372], [3.829, 0.4, 12.078], [0.612, 5.879, 12.383], [5.612, 6.841, 7.368], [10.018, 4.666, 8.631], [8.142, 3.245, 10.114], [9.99, 4.241, 13.925], [2.063, 1.444, 7.992], [8.717, 9.192, 10.596], [3.98, 1.221, 6.043], [5.26, 0.381, 6.614], [0.76, 6.857, 7.687], [5.217, 0.581, 8.214], [10.128, 4.132, 6.125], [8.543, 2.496, 7.347], [6.962, 6.324, 8.167], [1.515, 7.2, 6.281], [6.756, 0.891, 6.209], [4.861, 9.972, 9.323], [1.749, 6.428, 11.345], [9.475, 2.388, 10.561], [6.814, 2.242, 15.362], [9.312, 0.175, 6.047], [6.233, 2.809, 13.954], [8.68, 5.298, 11.626], [3.201, 6.03, 11.967], [3.102, 7.544, 6.495], [10.442, 9.702, 12.397], [5.146, 10.507, 12.906], [2.593, 9.934, 12.561], [6.241, 9.392, 9.936], [2.537, 2.418, 13.579], [1.39, 10.44, 10.282], [10.326, 1.748, 9.336], [6.783, 5.527, 9.59], [6.262, 4.324, 13.408], [1.259, 4.335, 6.085], [4.125, 8.691, 8.63], [1.59, 5.678, 9.942], [7.865, 5.227, 7.302], [2.407, 1.551, 6.362], [6.153, 7.741, 13.852], [10.002, 4.658, 12.365], [0.943, 5.465, 8.508], [9.067, 4.085, 7.38], [7.718, 9.162, 9.329], [3.296, 1.932, 12.221], [0.387, 9.993, 7.911], [8.949, 10.125, 11.91], [0.668, 3.441, 16.341], [1.448, 0.438, 5.666], [8.948, 1.194, 11.512], [4.84, 4.968, 13.936], [7.754, 7.709, 8.6], [10.419, 3.4, 11.42], [8.077, 10.421, 8.366], [7.484, 4.614, 10.735], [3.362, 5.401, 13.445], [0.643, 8.482, 5.728], [5.111, 9.277, 6.29], [0.287, 9.986, 6.288], [4.492, 8.036, 7.173], [2.027, 2.975, 5.628], [0.948, 0.635, 8.912], [1.867, 4.512, 7.588], [2.44, 4.063, 13.599], [7.942, 10.132, 22.672], [0.798, 1.352, 18.592], [4.061, 10.125, 24.158], [2.176, 9.838, 16.846], [9.709, 1.473, 20.055], [3.365, 1.875, 14.809], [5.52, 10.141, 20.44], [1.779, 6.702, 18.921], [2.917, 10.141, 20.621], [4.48, 8.351, 20.164], [0.108, 1.371, 23.769], [6.864, 6.546, 18.772], [6.827, 1.383, 22.389], [5.488, 6.554, 20.27], [8.191, 6.732, 20.42], [5.359, 1.378, 23.783], [7.428, 6.852, 15.235], [2.699, 6.616, 22.678], [3.036, 8.414, 18.825], [1.252, 10.118, 24.197], [0.596, 5.029, 18.456], [4.062, 6.62, 24.16], [2.98, 6.58, 20.6], [1.254, 6.616, 24.197], [0.256, 10.126, 20.294], [6.507, 6.632, 24.211], [1.257, 3.117, 24.196], [0.219, 6.7, 20.275], [4.112, 4.876, 22.195], [0.11, 8.369, 23.774], [4.108, 1.373, 22.197], [0.109, 4.868, 23.773], [1.746, 3.3, 18.498], [9.347, 6.772, 15.818], [4.065, 3.128, 24.152], [3.258, 0.839, 18.58], [6.966, 3.062, 18.816], [9.583, 8.387, 20.05], [0.228, 3.211, 20.119], [4.411, 1.35, 20.117], [8.195, 4.84, 18.58], [9.626, 4.917, 19.998], [9.354, 1.383, 22.185], [2.963, 3.093, 20.327], [9.359, 8.377, 22.19], [4.112, 8.368, 22.2], [9.312, 10.132, 24.143], [5.358, 4.878, 23.785], [7.945, 6.632, 22.678], [0.516, 8.478, 18.424], [6.83, 8.38, 22.392], [6.508, 3.129, 24.205], [6.504, 10.129, 24.202], [8.225, 10.087, 20.564], [4.338, 4.809, 20.135], [6.319, 6.409, 16.756], [1.581, 1.368, 22.381], [9.313, 6.626, 24.151], [8.228, 3.111, 20.508], [7.943, 3.132, 22.674], [2.698, 10.119, 22.68], [10.332, 0.572, 15.889], [6.99, 10.133, 18.994], [3.121, 5.118, 18.557], [9.356, 4.88, 22.189], [1.585, 8.367, 22.388], [6.829, 4.885, 22.394], [1.581, 4.868, 22.383], [3.313, 2.988, 17.256], [9.315, 3.128, 24.145], [5.36, 8.376, 23.787], [2.697, 3.12, 22.675], [1.763, 10.106, 18.961], [9.757, 8.969, 16.406], [8.315, 1.361, 18.598], [2.225, 6.842, 16.88], [4.083, 0.885, 16.511], [4.315, 9.215, 15.262], [8.405, 2.334, 15.268], [2.817, 6.391, 14.575], [5.788, 1.253, 18.494], [6.274, 9.557, 14.193], [5.895, 8.426, 18.657], [0.99, 1.909, 13.655], [7.37, 5.201, 14.14], [6.274, 3.143, 16.618], [5.692, 4.773, 18.577], [7.643, 8.903, 15.589], [10.32, 2.241, 15.161], [4.519, 4.717, 16.692], [0.947, 8.317, 14.873], [2.606, 8.353, 15.711], [8.409, 8.62, 18.391], [0.637, 5.647, 15.288], [6.23, 0.726, 15.535], [5.545, 3.056, 20.3]]}, "run_times": ["melt and quench of 2 cells with the learned potential PET-MAD, 64 runs (168 atoms): 2,176 to 6,065 s each on 4 vCPUs (AMD EPYC, Intel Xeon).", "r²SCAN relaxation in VASP, 128 runs (168 atoms): 936 to 8,833 s each on 16 vCPUs (AMD EPYC, Intel Xeon).", "HSE06 single point in VASP, 4 runs (168 atoms): 1,689 to 2,091 s each on 16 vCPUs (AMD EPYC)."]}